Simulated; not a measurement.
{"formula": "Ag2In2SiSe6", "space_group": "Cc", "property": "refractive index and optical absorption", "method": {"name": "r²SCAN+rVV10 by independent particles, moved to HSE06's gap, without excitons, local fields, phonons or spin–orbit coupling", "program": "dft", "known_error": "In our tests on 54 crystals with direct gaps over 1.2 eV, it missed the refractive index measured below the gap by 3% on average, while Abbe numbers were about a quarter too high, and absorption near the edge was often only half the measured."}, "notes": ["The onsets share the error of HSE06's gap. In our tests on 80 compounds of Cu or Ag, HSE06 missed the measured gap by 0.35 eV on average, and was usually too narrow.", "The remaining notes are on the crystal's structure and ground state.", "r²SCAN+rVV10 puts Cu's and Ag's filled d levels too high, so such a compound's gap is typically 0.6 to 1.1 eV too narrow, and can close."], "caution": "Some of these results are doubtful; see the notes after them.", "structure": {"cell": {"a": 12.702, "b": 7.45, "c": 12.642, "beta": 109.45}, "sites": [["Ag", "4a", 0, 0.0918, 0], ["Ag", "4a", 0.2013, 0.2931, 0.6633], ["In", "4a", 0.0198, 0.4047, 0.3087], ["In", "4a", 0.3376, 0.0598, 0.0079], ["Si", "4a", 0.2723, 0.2356, 0.25], ["Se", "4a", 0.0107, 0.2617, 0.494], ["Se", "4a", 0.1962, 0.0058, 0.8043], ["Se", "4a", 0.1976, 0.2674, 0.0619], ["Se", "4a", 0.2285, 0.4796, 0.335], ["Se", "4a", 0.392, 0.2391, 0.6214], ["Se", "4a", 0.4598, 0.2466, 0.2946]], "relaxed_in": "r²SCAN+rVV10", "starting_structure": "a calculated one from the Materials Project"}, "values": {"refractive_index_at_long_wavelengths": 2.65, "electronic_permittivity": 7.05, "refractive_index_at_589_nm": 2.92, "refractive_index_at_589_nm_by_polarisation": {"along b": 2.89, "at 9° from c": 2.92, "nearly perpendicular to the bc plane": 2.97}, "birefringence_at_long_wavelengths": 0.052, "birefringence_at_589_nm": 0.077, "abbe_number": null, "onset_of_direct_absorption_at_1_per_μm_eV": 1.73, "onset_above_band_gap_eV": 0.31, "onset_of_direct_absorption_at_10_per_μm_eV": 2.95, "direct_absorption_at_589_nm_per_μm": 4.1, "efficiency_of_an_ideal_solar_cell_0.5_μm_thick_by_direct_absorption_percent": 23.0}, "ground_state": {"method": "r²SCAN+rVV10", "program": "dft", "energy_above_hull_meV_per_atom": 0, "magnetic_order": "none"}, "notes_on_the_results": {"notes": ["Every transition is moved up by 0.57 eV, which makes the least direct gap 1.42 eV, as in HSE06. That is also its band gap.", "The transition across r²SCAN+rVV10's least direct gap, at Γ, is weak: its Kane energy 2|p|²/m is 0.08 eV, as a mean over polarisations. The first transition at that point whose mean Kane energy is 1 eV or more lies 0.26 eV higher.", "Direct absorption that is under 1 per μm, but can still matter in a thick piece, begins at the least direct gap of 1.42 eV.", "Some polarisation reaches 1 per μm at 1.69 eV, and at 1.78 eV all of them do, a spread of 0.09 eV. The first polarisation lies at 22° from c and the last along b, 90° apart.", "Up to 8 eV, the mean ε₂, smoothed, has a peak of 9.3 at 5.5 eV.", "Light of 589 nm lies above the direct gap, so the index there is the real part of a complex one, which we haven't tested and which can change fast with the wavelength. The mean index rises by 0.0500 from 656 to 486 nm, for an Abbe number of 38.5, which doesn't count, since the crystal absorbs at or near those wavelengths.", "Sunlight (AM1.5G) offers 32.1 mA/cm² above the band gap of 1.42 eV, of which a film 500 nm thick on a mirror, with no reflection at its front, absorbs 22.4. With only the radiative loss of a perfect absorber with that gap, a film's efficiency would be 23.0%."]}, "run_times": {"this_property": ["HSE06 single point with band energies (22 atoms, 30 k-points, bands at 4 k-points): 93 s on 32 vCPUs (AMD EPYC).", "r²SCAN+rVV10 single point with independent-particle optics, 2 runs (22 atoms, 64 k-points): 49 s (1 k-point for the optics, 33 empty bands) and 23 min (102 empty bands) on 16 vCPUs (AMD EPYC).", "Together these used 7.2 vCPU-hours."]}}